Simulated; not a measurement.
{"formula": "VRuP", "space_group": "P-62m", "property": "orbital make-up of the electronic states", "method": {"name": "r²SCAN, with Löwdin's projections of the states", "program": "our DFT code", "known_error": "In our tests on 61 crystals, our DFT code and VASP agreed within 0.05 eV on a centre and 1 point on a share nine times in ten, but another choice of orbitals often changes a share by 10 to 60% of itself, and typically moves a centre by 0.1 eV, or by 0.3 for an early metal's d and 0.7 for a metal's p."}, "notes": ["Our DFT code projects the states on free atoms' orbitals, made orthogonal by Löwdin's method, and our own script averages over energy, so counts and shares are approximate.", "A shell's centre is the mean energy of the middle 80% of its filled states, over all its element's atoms, and its marks are the means around their 10% and 90% points. Its count includes its share of the bonds, so a formally empty shell has one too.", "Energies are from the Fermi level, and states are counted down to −12 eV, or −17 for V 3d and P 3p. A shell may have gaps between its marks, so its centre is a mean and needn't be a level. Weight in a distant band can pull a mark far out, and the centre too.", "Densities of states are of both spins, and are converged to about 5%, except beside narrow peaks and in dips. Those at the Fermi level are averaged over about 0.1 eV, so beside a steep edge they take in its tail.", "The rest of the states lies in shells that aren't named, such as most elements' outer s, or in no orbital, as between the atoms. Most metals' empty p shells aren't projected on, so their neighbours' counts and shares take in part of that weight.", "The remaining notes are on the crystal's structure and ground state.", "A non-collinear magnetic order, of which none was calculated, may be lower.", "r²SCAN can give a metal moments that are too large, or that the real one lacks, and can choose the wrong order.", "r²SCAN's large moments on V made several metals' volumes over 5% too large in our tests."], "caution": "The crystal's structure or ground state is in some doubt; see the notes after the results.", "values": {"filled_shells": {"V 3d": {"electrons_per_atom": 3.9, "centre_eV": -1.85, "lower_mark_eV": -5.3, "upper_mark_eV": -0.3}, "Ru 4d": {"electrons_per_atom": 7.3, "centre_eV": -3.12, "lower_mark_eV": -6.2, "upper_mark_eV": -0.9}, "P 3p": {"electrons_per_atom": 3.6, "centre_eV": -5.22, "lower_mark_eV": -7.0, "upper_mark_eV": -2.0}}, "states_at_the_fermi_level_per_eV_per_atom": 0.58, "mean_states_per_eV_per_atom_in_ranges_from_the_fermi_level": {"−1.5 to 0 eV": 0.86, "−0.3 to 0 eV": 0.51, "0 to 0.3 eV": 0.52, "0 to 1.5 eV": 0.68}, "shares_at_the_fermi_level_percent": {"V 3d": 58, "Ru 4d": 30, "P 3p": 5, "the rest": 6}, "states_at_the_fermi_level_per_eV_per_atom_of_its_element": {"V 3d": 1.01, "Ru 4d": 0.52, "P 3p": 0.094}}, "structure": {"cell": {"a": 6.118, "c": 3.672}, "sites": [["V", "3f", 0.4102, 0, 0], ["Ru", "3g", 0.7455, 0, 0.5], ["P", "1a", 0, 0, 0], ["P", "2d", "1/3", "2/3", 0.5]], "relaxed_in": "r²SCAN", "starting_structure": "a calculated one from the Open Quantum Materials Database"}, "ground_state": {"method": "r²SCAN", "program": "our DFT code", "energy_above_hull_meV_per_atom": 27, "magnetic_order": "antiferromagnetic"}, "notes_on_the_results": {"notes": ["Within 1.5 eV of the Fermi level the density of states, per eV and atom and averaged over about 0.1 eV, is highest (1.14) at −0.50 eV. Within 1.5 eV of the Fermi level it is lowest (0.33) at +0.55 eV.", "The remaining notes are on the crystal's structure and ground state.", "The crystal lies 27 meV per atom above another structure of this formula, one built by analogy with a form of TaRuP, in space group Pnma.", "In its magnetic order, a distortion strains the crystal by up to 0.4% and shifts atoms by up to 0.02 Å, which is averaged out in the structure that is given."]}, "run_times": {"this_property": ["Our DFT code, r²SCAN single point with density of states (18 atoms, 240 k-points, 1,386-point k-mesh for the density of states, spin-polarised): 3.6 min on 16 vCPUs (AMD EPYC)."]}}